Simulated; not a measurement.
{"material": "amorphous SiO₂/largely crystalline HfO₂ with an oxide layer of 75% Tl and 25% La", "family": "dipole layers between amorphous silica and largely crystalline hafnia", "design": {"dopant": "Tl", "codopant": "La", "share": 25}, "added_cations_1e14_per_cm2": {"La": 1.81, "Tl": 5.44}, "method": "Learned potentials made this structure. NEP89 quenched the two films, and PET-MAD relaxed them, and then, with every mass set to 25 u, melted the middle of the stack at 5000 K, held it at 3200 K for 4.5 ps, cooled it to 1400 K in 9 ps and then to 100 K, and relaxed it. r²SCAN at 500 eV (PAW, Γ point, dipole correction) then relaxed it for up to 12 steps, towards 0.12 eV/Å. Atoms tagged 0 stayed where the potentials put them, and those tagged 2 moved as one body. The undoped stacks' and crystalline oxides' values were calculated beforehand in the DFT code, with the same PAW files. A threshold shift is the vacuum step of a blank, which is the same stack with a layer of HfO₂, less this stack's.", "check_against_measurements": "This method missed its check: for six elements, differences between mean shifts were 0.32 V off, where 0.25 was allowed and predicting no change gives 0.44. That supports a large change's direction, and not its size. The other quantities are unchecked. No measured shift was compared for Tl.", "limits": "There is no silicon channel, gate metal or fixed charge, and the layer was put at the interface by hand. The potentials have no explicit long-range electrostatics. PET-MAD's energies favour large dipoles more than r²SCAN's do, so it probably exaggerates differences between layers. The slab's free faces can set its gap. The melt's height is fixed by an assumed volume for each oxide, which the added thickness mostly repeats.", "note": "This is one small glass. Its step scatters from glass to glass by 0.6 to 1.2 V, depending on the layer, so only the mean of many is a prediction. A state's shares are as the DFT code divides it among the atoms, and another division would give other shares.", "zero_of_the_shifts": "The blank only adds HfO₂ to HfO₂, which should shift nothing, yet its vacuum step lies 0.26 ± 0.05 V from that of the stack with no layer, for an unknown cause. So the zero of these shifts is unsure by about that much, and those from the blank were mostly more negative than the measured ones.", "threshold_shift_of_all_cells_V": {"mean": -1.09, "standard_error": 0.087, "cells": 125, "mean_from_the_stack_with_no_layer": -0.82}, "r2SCAN": {"vacuum_step_hafnia_less_silica_eV": 0.507, "slab_gap_eV": 3.115, "highest_filled_state_shares": {"O": 0.67, "Si": 0.0, "Hf": 0.04, "La": 0.0, "Tl": 0.28}, "lowest_empty_state_shares": {"O": 0.46, "Si": 0.08, "Hf": 0.0, "La": 0.0, "Tl": 0.46}, "threshold_shift_V": -1.514, "largest_force_left_eV_per_angstrom": 0.839, "dopants": {"La": {"effective_coordination_number": 5.02, "oxygen_bond_angstrom": 2.386, "share_of_its_oxygens_on_Si": 0.17, "share_of_its_oxygens_on_Hf": 0.83}, "Tl": {"effective_coordination_number": 3.86, "oxygen_bond_angstrom": 2.663, "share_of_its_oxygens_on_Si": 0.43, "share_of_its_oxygens_on_Hf": 0.65}}, "Si_O_Si_bridges": 45, "oxygens_on_one_Si": 6, "O_O_bonds": 0}, "structure_from_the_learned_potentials": {"cell_angstrom": [10.5, 10.5, 29.0], "elements": "O Si O Si O O O O O O Si O Si O O O O Si O Si O O O Si O O Si O O O O Si Si Si O O Si O Si O O O O O O O Si Si Si O Si O Si Si O Si O O O O Si O Si Si O O O O O O Si O O Hf O O Hf Hf Hf Hf O Hf O O Hf O Hf Hf Hf Hf O Hf O O O Hf O O Hf Hf O O O O O O O O O O O Hf Hf O O O O O Hf O Hf Hf O Hf Hf O O O Hf O O O O O O O Hf O O O O O O O O La O Tl Tl O La O Tl O Tl O Tl Tl", "tags": "01110011101001001010010001100110000011100011000111010000011110111111101121121222211212222111122112211222212212121121222121121112222112111112121111111111111111", "positions_angstrom": [[3.092, 1.121, 7.511], [0.107, 8.761, 11.404], [5.42, 5.846, 9.583], [5.933, 9.309, 10.965], [2.183, 6.984, 5.72], [3.866, 6.94, 7.761], [1.601, 2.23, 9.468], [10.22, 7.844, 10.128], [2.687, 1.008, 11.482], [9.058, 6.115, 8.429], [2.766, 9.988, 10.808], [5.565, 9.463, 7.353], [1.804, 0.98, 8.477], [0.574, 5.422, 10.148], [3.583, 2.873, 5.697], [0.832, 9.074, 6.358], [8.468, 1.563, 10.152], [8.568, 6.41, 6.919], [2.126, 10.146, 9.322], [7.041, 9.083, 7.914], [3.903, 4.361, 7.994], [10.068, 8.253, 12.807], [1.005, 6.893, 8.032], [4.42, 4.039, 6.48], [9.868, 6.897, 6.029], [6.313, 8.202, 12.014], [6.82, 0.839, 13.057], [9.535, 0.22, 5.35], [8.294, 2.97, 7.98], [0.189, 1.97, 11.756], [4.279, 9.423, 10.696], [8.001, 0.454, 5.883], [0.483, 0.132, 6.085], [3.167, 1.306, 5.906], [6.786, 10.088, 5.145], [8.024, 4.979, 6.296], [1.846, 5.269, 11.139], [9.186, 3.958, 10.485], [6.348, 3.85, 13.292], [7.524, 7.674, 7.161], [7.779, 2.079, 5.704], [0.487, 0.898, 7.532], [6.768, 9.13, 9.528], [7.875, 3.76, 12.741], [7.997, 10.326, 7.412], [5.934, 3.531, 6.687], [3.774, 6.914, 6.116], [8.21, 3.05, 9.592], [1.643, 2.235, 11.101], [1.75, 8.992, 11.574], [7.532, 3.424, 6.628], [5.438, 4.481, 12.021], [3.947, 5.738, 8.867], [5.308, 9.598, 5.756], [4.627, 8.132, 5.404], [0.841, 7.464, 6.508], [4.285, 0.281, 5.338], [6.222, 0.326, 11.587], [6.051, 2.243, 13.482], [9.918, 10.16, 11.003], [9.352, 1.086, 11.439], [4.343, 5.45, 5.652], [10.439, 6.553, 9.204], [6.225, 5.004, 10.683], [6.698, 3.61, 9.911], [9.753, 5.495, 12.726], [2.138, 3.703, 11.516], [3.012, 5.811, 10.146], [8.434, 1.055, 12.758], [1.712, 0.873, 5.274], [8.699, 4.796, 11.81], [6.251, 4.892, 14.508], [3.68, 3.052, 21.848], [6.985, 7.974, 18.139], [10.402, 8.868, 19.694], [8.88, 8.298, 23.803], [0.385, 6.633, 13.972], [10.177, 3.047, 23.431], [2.266, 8.3, 22.33], [4.929, 3.048, 23.432], [6.401, 10.048, 22.04], [6.363, 4.15, 18.876], [4.654, 4.636, 19.823], [8.93, 6.546, 21.845], [8.678, 10.032, 19.683], [8.88, 1.3, 23.802], [10.177, 6.547, 23.43], [10.178, 10.046, 23.432], [7.514, 1.297, 22.327], [0.079, 7.792, 16.773], [3.878, 6.315, 17.751], [2.262, 5.251, 16.833], [7.81, 2.853, 18.177], [8.929, 10.046, 21.845], [3.631, 8.3, 23.806], [5.39, 5.599, 16.292], [10.178, 1.052, 19.257], [3.631, 4.804, 23.807], [2.265, 4.8, 22.331], [3.312, 3.063, 19.579], [8.978, 7.242, 17.855], [0.822, 4.798, 23.853], [3.631, 1.301, 23.805], [8.881, 4.799, 23.803], [1.152, 6.549, 22.042], [6.717, 10.229, 14.188], [8.931, 3.048, 21.844], [6.074, 8.297, 23.851], [0.531, 9.687, 17.151], [6.402, 3.047, 22.042], [7.812, 9.792, 17.902], [4.928, 10.047, 23.432], [1.169, 10.201, 19.022], [7.692, 8.279, 20.154], [6.073, 1.297, 23.853], [6.263, 7.544, 16.117], [1.152, 3.048, 22.043], [1.152, 10.05, 22.043], [7.515, 4.797, 22.327], [4.84, 1.724, 19.346], [2.264, 1.299, 22.331], [3.381, 6.493, 19.68], [9.368, 7.436, 15.153], [7.514, 8.298, 22.328], [4.223, 10.307, 19.724], [10.26, 4.128, 18.826], [5.473, 3.821, 17.1], [3.68, 10.049, 21.847], [4.928, 6.547, 23.431], [6.401, 6.547, 22.04], [3.681, 6.55, 21.847], [7.868, 4.604, 20.222], [7.727, 1.228, 20.287], [0.823, 8.298, 23.855], [3.035, 10.244, 18.185], [2.37, 1.218, 20.198], [9.091, 2.821, 19.69], [0.666, 5.395, 15.596], [2.56, 3.553, 17.81], [0.823, 1.297, 23.855], [1.304, 6.695, 18.0], [6.073, 4.796, 23.853], [2.189, 4.983, 20.209], [1.47, 7.947, 15.108], [3.598, 5.483, 15.373], [7.426, 8.039, 14.091], [7.553, 5.797, 11.177], [0.941, 10.336, 14.706], [5.151, 1.583, 9.376], [2.626, 8.343, 20.171], [9.955, 6.268, 19.706], [1.83, 6.141, 12.483], [9.679, 3.345, 16.391], [5.269, 8.795, 18.965], [3.842, 8.985, 16.279], [6.557, 5.942, 18.121], [3.959, 7.03, 13.352], [6.24, 1.242, 16.857]]}, "structure_after_r2SCAN": {"cell_angstrom": [10.5, 10.5, 29.0], "elements": "O Si O Si O O O O O O Si O Si O O O O Si O Si O O O Si O O Si O O O O Si Si Si O O Si O Si O O O O O O O Si Si Si O Si O Si Si O Si O O O O Si O Si Si O O O O O O Si O O Hf O O Hf Hf Hf Hf O Hf O O Hf O Hf Hf Hf Hf O Hf O O O Hf O O Hf Hf O O O O O O O O O O O Hf Hf O O O O O Hf O Hf Hf O Hf Hf O O O Hf O O O O O O O Hf O O O O O O O O La O Tl Tl O La O Tl O Tl O Tl Tl", "tags": "01110011101001001010010001100110000011100011000111010000011110111111101121121222211212222111122112211222212212121121222121121112222112111112121111111111111111", "positions_angstrom": [[3.092, 1.121, 7.511], [0.168, 8.662, 11.489], [5.42, 5.784, 9.552], [5.929, 9.188, 10.935], [2.183, 6.984, 5.72], [3.866, 6.94, 7.761], [1.594, 2.213, 9.474], [10.253, 7.695, 10.247], [2.711, 0.946, 11.45], [9.058, 6.115, 8.429], [2.778, 9.924, 10.768], [5.565, 9.463, 7.353], [1.804, 0.98, 8.477], [0.61, 5.28, 10.038], [3.583, 2.873, 5.697], [0.832, 9.074, 6.358], [8.53, 1.493, 10.138], [8.568, 6.41, 6.919], [2.115, 10.125, 9.293], [7.041, 9.083, 7.914], [3.903, 4.361, 7.994], [10.225, 8.211, 12.946], [1.005, 6.893, 8.032], [4.42, 4.039, 6.48], [9.868, 6.897, 6.029], [6.284, 8.063, 11.963], [6.863, 0.65, 13.015], [9.535, 0.22, 5.35], [8.294, 2.97, 7.98], [0.202, 1.898, 11.748], [4.289, 9.364, 10.626], [8.001, 0.454, 5.883], [0.483, 0.132, 6.085], [3.167, 1.306, 5.906], [6.786, 10.088, 5.145], [8.024, 4.979, 6.296], [1.826, 5.194, 11.105], [9.174, 3.933, 10.449], [6.291, 3.616, 13.169], [7.524, 7.674, 7.161], [7.779, 2.079, 5.704], [0.487, 0.898, 7.532], [6.787, 9.06, 9.511], [7.816, 3.574, 12.604], [7.997, 10.326, 7.412], [5.934, 3.531, 6.687], [3.774, 6.914, 6.116], [8.23, 2.974, 9.585], [1.656, 2.177, 11.111], [1.809, 8.908, 11.542], [7.532, 3.424, 6.628], [5.354, 4.216, 11.894], [3.947, 5.738, 8.867], [5.308, 9.598, 5.756], [4.627, 8.132, 5.404], [0.841, 7.464, 6.508], [4.285, 0.281, 5.338], [6.26, 0.193, 11.538], [6.036, 2.021, 13.417], [9.96, 10.045, 11.028], [9.39, 0.98, 11.435], [4.343, 5.45, 5.652], [10.454, 6.491, 9.212], [6.166, 4.865, 10.626], [6.696, 3.508, 9.836], [9.55, 5.534, 12.687], [2.161, 3.644, 11.514], [3.021, 5.779, 10.157], [8.457, 0.937, 12.738], [1.712, 0.873, 5.274], [8.607, 4.713, 11.773], [6.189, 4.684, 14.344], [3.422, 2.374, 21.57], [6.864, 7.23, 17.956], [10.203, 8.075, 19.156], [8.623, 7.62, 23.524], [0.31, 6.398, 14.039], [9.92, 2.369, 23.152], [2.008, 7.622, 22.051], [4.672, 2.37, 23.154], [6.143, 9.37, 21.762], [5.966, 3.357, 18.65], [4.216, 4.117, 19.441], [8.672, 5.869, 21.566], [8.523, 9.333, 19.414], [8.622, 0.622, 23.524], [9.92, 5.869, 23.152], [9.921, 9.369, 23.153], [7.257, 0.62, 22.048], [-0.313, 7.484, 17.034], [3.629, 5.991, 17.445], [1.995, 4.909, 16.375], [7.49, 2.127, 17.924], [8.672, 9.369, 21.567], [3.374, 7.623, 23.528], [5.19, 5.105, 16.138], [10.002, 0.299, 19.304], [3.373, 4.126, 23.528], [2.007, 4.123, 22.052], [2.866, 2.606, 19.222], [8.724, 6.175, 17.681], [0.564, 4.12, 23.574], [3.373, 0.623, 23.527], [8.623, 4.121, 23.525], [0.895, 5.872, 21.763], [6.766, 10.01, 14.11], [8.673, 2.37, 21.566], [5.816, 7.619, 23.572], [0.58, 9.329, 17.126], [6.145, 2.369, 21.763], [8.206, 8.753, 17.473], [4.671, 9.369, 23.153], [1.162, 9.514, 19.027], [7.504, 7.609, 19.913], [5.816, 0.62, 23.575], [6.144, 7.023, 15.972], [0.894, 2.37, 21.765], [0.894, 9.372, 21.764], [7.258, 4.12, 22.049], [4.679, 1.505, 19.008], [2.007, 0.621, 22.053], [2.882, 5.858, 19.305], [9.277, 7.155, 15.192], [7.257, 7.62, 22.049], [4.338, 10.043, 19.52], [9.989, 3.313, 18.577], [5.332, 3.255, 16.741], [3.422, 9.371, 21.569], [4.671, 5.869, 23.152], [6.143, 5.869, 21.762], [3.423, 5.873, 21.568], [7.538, 3.84, 19.927], [7.388, 0.44, 19.961], [0.565, 7.62, 23.576], [3.017, 9.64, 18.153], [2.23, 0.669, 19.936], [8.788, 2.062, 19.403], [0.486, 4.63, 15.073], [2.34, 3.249, 17.431], [0.565, 0.619, 23.576], [1.052, 6.001, 17.929], [5.816, 4.119, 23.574], [1.784, 4.254, 19.969], [1.366, 7.148, 15.598], [3.49, 5.031, 15.053], [7.349, 7.771, 14.092], [7.438, 5.686, 11.158], [1.04, 10.056, 14.914], [5.015, 1.612, 9.622], [2.233, 7.68, 19.92], [9.801, 5.359, 19.547], [1.718, 6.063, 12.437], [8.739, 3.948, 16.224], [5.451, 8.702, 18.623], [3.671, 8.412, 16.218], [6.19, 5.309, 18.016], [3.968, 6.7, 13.249], [6.039, 0.652, 16.545]]}, "run_times": ["melt and quench of 2 cells with the learned potential PET-MAD, 64 runs (158 atoms): 2,806 to 4,915 s each on 4 vCPUs (AMD EPYC, Intel Xeon).", "r²SCAN relaxation, 125 runs (158 atoms): 82 to 870 s each on 16 vCPUs (AMD EPYC, Intel Xeon).", "HSE06 single point, 4 runs (158 atoms): 416 to 994 s each on 16 vCPUs (AMD EPYC, Intel Xeon)."]}